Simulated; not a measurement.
{"formula": "TlHg2InF8", "space_group": "P-1", "property": "band gap", "method": {"name": "HSE06, without phonons or spin–orbit coupling, but for the values that name the coupling", "program": "dft", "known_error": "In our tests on 31 oxides and halides of Zn, Cd, Ga, In, Ge, Sn or Sb, HSE06's gap was nearly always narrower than the measured one, by 0.55 eV on average."}, "notes": ["The change that spin–orbit coupling makes to the gap is from HSE06 made self-consistent with it.", "In our tests on five halides of Tl or Pb, HSE06's gap with the coupling was 0.4 to 1.0 eV narrower than the measured one.", "Coordinates of k are in the reciprocal axes of the conventional cell."], "structure": {"cell": {"a": 4.665, "b": 5.481, "c": 7.744, "alpha": 96.78, "beta": 92.45, "gamma": 91.22}, "sites": [["Tl", "1a", 0, 0, 0], ["Hg", "2i", 0.4598, 0.4733, 0.7528], ["In", "1b", 0, 0, 0.5], ["F", "2i", 0.0947, 0.7426, 0.2885], ["F", "2i", 0.1329, 0.7803, 0.6829], ["F", "2i", 0.3791, 0.2318, 0.5144], ["F", "2i", 0.4839, 0.2673, 0.0221]], "relaxed_in": "r²SCAN", "starting_structure": "a calculated one from the Alexandria database"}, "values": {"band_gap_eV": 2.81, "gap_type": "indirect", "valence_top_at": "zone-boundary point k = (0.5, 0.5, −0.5)", "conduction_bottom_at": "Γ", "least_direct_gap_eV": 3.45, "least_direct_gap_at": "zone-boundary point k = (0.5, 0, 0)", "band_gap_with_spin_orbit_eV": 2.81, "least_direct_gap_with_spin_orbit_eV": 3.43}, "ground_state": {"method": "r²SCAN", "program": "dft", "energy_above_hull_meV_per_atom": 60, "band_gap_eV": 2.01, "band_gap_with_spin_orbit_eV": 2.01, "magnetic_order": "none"}, "run_times": {"this_property": ["HSE06 single point with band energies, 2 runs (12 atoms): 12 s (18 k-points, bands at 2 k-points) and 20 s (60 k-points, bands at 7 k-points) on 16 vCPUs (Intel Xeon).", "HSE06+SOC single point with band energies (12 atoms, 18 k-points, bands at 2 k-points): 86 s on 16 vCPUs (AMD EPYC).", "Together these used 31 vCPU-minutes."]}}